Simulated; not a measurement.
{"formula": "Cu2MnSiTe4", "space_group": "I-42m", "property": "Raman spectrum", "method": {"name": "harmonic modes at Γ, from force constants by displacements in r²SCAN+rVV10, and Born charges and Raman tensors by perturbation theory in PBEsol, with Placzek's formula for a powder's areas at 532 nm and 300 K, off resonance", "program": "The DFT code, with our own scripts for the modes, their symmetries and their areas", "known_error": "In our tests on 11 magnets with a gap, ten of them with a U, half of 62 measured Raman lines were met within 1.2%, and nine in ten within 3.8%."}, "notes": ["Strongest means of largest area. Widths aren't calculated, and a narrow line may stand taller.", "At third order the DFT code takes a magnet only in a GGA without a U, whose gap is usually far too narrow, and the response may then be several times too large.", "Only a few kinds of bond are examined in naming a mode's motion, so it may also stretch others.", "The magnetic order has less symmetry than the atoms, and the modes are averaged over its domains, so any splitting that it causes is left out.", "Polar modes are given at their transverse frequencies, with only the Raman area that is scattered within about 15 cm⁻¹ of those. Their longitudinal and oblique waves scatter at other frequencies, and are left out of the lines, the total and the shares.", "Scattering by magnons is left out.", "The values leave out spin–orbit coupling.", "The remaining notes are on the crystal's structure and ground state.", "Without a U, the gap in r²SCAN+rVV10 of a compound with moments on an open d shell can be several times too narrow.", "With spin–orbit coupling a gap in r²SCAN+rVV10 is usually too narrow, so it needn't be nearer the real one than the gap without.", "r²SCAN+rVV10 can choose the wrong magnetic order, or give one to a crystal that really has none."], "caution": "Some of these results are doubtful; see the notes after them.", "structure": {"cell": {"a": 6.048, "c": 11.737}, "sites": [["Cu", "4d", 0, 0.5, 0.25], ["Mn", "2a", 0, 0, 0], ["Si", "2b", 0, 0, 0.5], ["Te", "8i", 0.2368, 0.2368, 0.3687]], "relaxed_in": "r²SCAN+rVV10", "starting_structure": "a calculated one from the Materials Project"}, "values": {"lines_allowed_by_symmetry": 14, "strongest_line_cm-1": null, "strongest_line_percent_of_area": null, "strongest_line_efficiency_1e-9_per_cm_per_sr": null, "total_efficiency_1e-9_per_cm_per_sr": null, "lines": [{"frequency_cm-1": 48, "symmetry": "E", "area_percent_of_strongest": null, "kinetic_energy_and_motion": "Te 62%, Cu 20%, Mn 16%"}, {"frequency_cm-1": 66, "symmetry": "B1", "area_percent_of_strongest": null, "kinetic_energy_and_motion": "Cu 58%, Te 42%"}, {"frequency_cm-1": 83, "symmetry": "E", "area_percent_of_strongest": null, "kinetic_energy_and_motion": "Te 66%, Cu 28%"}, {"frequency_cm-1": 84, "symmetry": "B2", "area_percent_of_strongest": null, "kinetic_energy_and_motion": "Te 62%, Mn 31%"}, {"frequency_cm-1": 130, "symmetry": "A1", "area_percent_of_strongest": null, "kinetic_energy_and_motion": "Te 100%"}, {"frequency_cm-1": 148, "symmetry": "B2", "area_percent_of_strongest": null, "kinetic_energy_and_motion": "Cu 81%, Te 18%; stretches Cu–Te"}, {"frequency_cm-1": 149, "symmetry": "A1", "area_percent_of_strongest": null, "kinetic_energy_and_motion": "Te 100%"}, {"frequency_cm-1": 159, "symmetry": "E", "area_percent_of_strongest": null, "kinetic_energy_and_motion": "Cu 72%, Te 19%; stretches Cu–Te"}, {"frequency_cm-1": 178, "symmetry": "E", "area_percent_of_strongest": null, "kinetic_energy_and_motion": "Cu 59%, Te 41%; stretches Cu–Te"}, {"frequency_cm-1": 179, "symmetry": "B1", "area_percent_of_strongest": null, "kinetic_energy_and_motion": "Te 58%, Cu 42%; stretches Cu–Te"}, {"frequency_cm-1": 189, "symmetry": "E", "area_percent_of_strongest": null, "kinetic_energy_and_motion": "Mn 67%, Te 30%"}, {"frequency_cm-1": 196, "symmetry": "B2", "area_percent_of_strongest": null, "kinetic_energy_and_motion": "Mn 60%, Te 40%"}, {"frequency_cm-1": 326, "symmetry": "E", "area_percent_of_strongest": null, "kinetic_energy_and_motion": "Si 88%; stretches Si–Te"}, {"frequency_cm-1": 349, "symmetry": "B2", "area_percent_of_strongest": null, "kinetic_energy_and_motion": "Si 89%; stretches Si–Te"}], "optical_modes_by_where_symmetry_allows_them": {"Raman": "2A1 + 2B1", "Raman and infrared": "4B2 + 6E", "neither Raman nor infrared": "A2"}, "mean_electronic_permittivity_in_PBEsol": null}, "ground_state": {"method": "r²SCAN+rVV10", "program": "dft", "energy_above_hull_meV_per_atom": 23, "magnetic_order": "antiferromagnetic"}, "notes_on_the_results": {"notes": ["The program's own bound on the numerical error of the Raman tensors, in PBEsol, stayed over a quarter of their largest entry on the meshes that were tried. So the lines' areas, the permittivity and any longitudinal frequency are unsettled, and nothing that rests on them counts as a value.", "Its lines under 50 cm⁻¹ aren't counted among the strongest, in the shares or in the efficiencies. They lie close to the laser's own line, and their areas go nearly as the inverse square of an unsure frequency. As calculated, and in percent of the strongest line above 50 cm⁻¹, the area is under 1 at 48 cm⁻¹.", "By the unsettled areas, the line of largest area above 50 cm⁻¹, at 149 cm⁻¹ and of symmetry A1, has an efficiency of 76674 × 10⁻⁹ per cm and steradian, and 53% of the area of all the transverse lines above 50 cm⁻¹. Together, they have 143911 × 10⁻⁹ per cm and steradian.", "In the vibration at 149 cm⁻¹, with the largest move of an atom taken as 0.1 Å, the first-order changes of length include +0.09 Å for Si–Te (2.55 Å long) and −0.05 Å for Cu–Te (2.55 Å long).", "The Raman tensors hadn't settled with the k-points and the real-space grids. The DFT code bounds their error by 54% of the largest entry, and a strength goes as their square.", "With a least direct gap of only 0.44 eV in PBEsol, the Raman strengths are rough, and in our test a gap of 1.2 eV gave ZnO the wrong strongest line. They grow fast as a gap narrows, so any error in the gap shows in them, and a laser of 2.33 eV that is near the real gap, or above it, gives other strengths, by resonance.", "A separate calculation of its harmonic spectrum, by frozen waves, found no imaginary mode at its own wavevectors."]}, "run_times": {"this_property": ["r²SCAN+rVV10 finite-difference Γ-point phonons with their ground state, 2 runs (16 atoms, spin-polarised): 7.4 min (64 k-points) and 50 min (240 k-points) on 16 vCPUs.", "PBEsol single point, 3 runs (16 atoms, spin-polarised): from 27 s (24 k-points) to 79 s (64 k-points) on 4 vCPUs (Intel Xeon), summing to 2.6 min.", "PBEsol single point (16 atoms, 98 k-points, spin-polarised): 25 s on 16 vCPUs (Intel Xeon).", "PBEsol DFPT Raman tensors and χ⁽²⁾ with their ground state (16 atoms, 24 k-points, 240-point k-mesh for the field's response in a reduced basis, spin-polarised): 2.7 h on 32 vCPUs (Intel Xeon).", "PBEsol DFPT Raman tensors and χ⁽²⁾ with their ground state, stopped by an error (16 atoms, 5×5×5 k-mesh, spin-polarised): 47 min on 16 vCPUs (Intel Xeon).", "PBEsol DFPT permittivity and Born charges with their ground state (16 atoms, 64 k-points, 200-point k-mesh for the density and further k-points of its own for the field's response, spin-polarised): 5.4 min on 32 vCPUs (Intel Xeon).", "PBEsol single point with band energies, 2 runs (16 atoms, 98 k-points, spin-polarised): 34 s (bands at 32 k-points) and 81 s (bands at 103 k-points) on 16 vCPUs (Intel Xeon).", "Together these used 117 vCPU-hours."]}}